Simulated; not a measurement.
{"formula": "MgAg2Au", "space_group": "F-43m", "property": "optical response and colour of a metal", "method": {"name": "r²SCAN", "program": "dft", "known_error": "In our tests on 21 metals, its reflectance near 633 nm missed the measured one by 4 percentage points in the median, but by 19 to 28 in copper, TiN and AuAl₂, and in an earlier test by 38 in VN."}, "notes": ["The spectrum is that of independent particles, without local fields or spin–orbit coupling. The free electrons' damping isn't calculated, but taken as 0.1 eV. The transitions between bands are smeared by 0.1 eV, and their lifetimes, which would smooth peaks and dips, are left out.", "A reflectance is a flat surface's at normal incidence, and the colour is that of its mirror reflection in daylight. They and ε are means over polarisations. The film is free-standing and has that mean ε, and the sunlight is AM1.5G. The sphere is far smaller than the wavelength, and a value for a range is a mean over photon energy. The dip is the lowest clear local minimum from 390 to 750 nm, and its place is only rough.", "r²SCAN puts the filled d bands of Ag and Au too high, so any transitions from them begin too low, in a true metal by some tenths of an eV.", "The lowest plasmon is taken as the first energy at which ε₁ rises through zero with an ε₂ under 2, or under 5 if that zero is sharp."], "caution": "The crystal's structure or ground state is in some doubt; see the notes after the results.", "structure": {"cell": {"a": 6.536}, "sites": [["Mg", "4a", 0, 0, 0], ["Ag", "4b", 0.5, 0.5, 0.5], ["Ag", "4c", 0.25, 0.25, 0.25], ["Au", "4d", 0.75, 0.75, 0.75]], "relaxed_in": "r²SCAN", "starting_structure": "a calculated one from the Open Quantum Materials Database"}, "values": {"unscreened_plasma_energy_of_free_electrons_eV": 8.54, "lowest_plasmon_eV": null, "interband_onset_eV": null, "reflectance_percent": {"450 nm": 63, "550 nm": 83, "633 nm": 93, "650 nm": 93}, "permittivity_at_633_nm": {"ε1": -17, "ε2": 2.9}, "dip_in_reflectance": {"wavelength_nm": 460, "reflectance_percent": 62}, "interband_ε2": {"0.5 eV": 64, "0.75 eV": 48, "1 eV": 16, "1.25 eV": 7.3, "1.5 eV": 4.0, "2 eV": 2.0, "3 eV": 4.1, "5 eV": 4.3}, "plasmonic_quality_−ε1/ε2_at_633_nm": 6.0, "colour_CIELAB": {"L*": 93, "a*": 3, "b*": 14, "C*": 14}, "sunlight_absorbed_by_an_opaque_piece_percent": 13, "daylight_through_a_10_nm_film_percent": 51, "absorption_of_a_small_sphere_in_water_um2_per_um3": {"400 to 700 nm": 24, "700 to 1350 nm": 0.76}, "mean_interband_ε2_from_800_to_2500_nm": 27}, "ground_state": {"method": "r²SCAN", "program": "dft", "energy_above_hull_meV_per_atom": 61, "magnetic_order": "none"}, "notes_on_the_results": {"notes": ["The mean ε₁ first rises through zero at 7.14 eV, but with an ε₂ of 2.1 that is too damped to count as a plasmon. With such a loss a zero counts only if its width is under a fifth of its energy, and this one's width is 5.02 eV. The mean ε has no plasmon up to 23 eV.", "Up to 8 eV, the mean ε₂ of the transitions between bands has local peaks of 69 at 0.6 eV, 6.8 at 2.8 eV and 4.3 at 5.0 eV. It is already over 1 at 0.3 eV, the lowest energy that is looked at, so no onset is given.", "Between 0.5 and 5 eV, a small sphere of it in water absorbs with its most prominent peak at 3.40 eV, where its cross-section for each volume is 132 μm² per μm³ and ε is −3.7 + 2.7i. The sphere's plasmon needs ε₁ near −3.5 and a small ε₂.", "The remaining notes are on the crystal's structure and ground state.", "Another structure of this formula, one from OQMD in space group I4/mmm, lies 21 meV per atom below the crystal."]}, "run_times": {"this_property": ["r²SCAN single point with independent-particle optics (4 atoms, 1,024 k-points, 57 bands, k·p interpolation between the k-points): 39 s on 4 vCPUs (Intel Xeon)."]}}